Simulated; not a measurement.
{"formula": "TbScO3", "space_group": "Pnma", "property": "relaxed structure and ground state", "method": {"name": "r²SCAN0", "program": "our DFT code", "in_general": "The crystal is relaxed with density functional theory in our DFT code, a plane-wave PAW code, using r²SCAN0, a hybrid of r²SCAN with a quarter of exact exchange, with spin. DFT starts from a learned potential's guess (PET-MAD or PET-OMat) where that lies near the starting structure, and from the starting structure too where the guess goes far. A few collinear magnetic orders are tried wherever a moment survives, and the relaxation keeps the starting symmetry unless such an order lowers it. All this is at 0 K, for perfectly ordered crystals, without zero-point energy, spin–orbit coupling, a Hubbard U or long-range dispersion forces. Here r²SCAN relaxes each crystal first and searches its magnetic orders. r²SCAN0 then relaxes it again on a coarser k-mesh, and its energy is corrected to the usual mesh by the change that r²SCAN shows between the two. In HSE06, where we tested it, that leaves an error of about 2 meV per atom in an insulator, and up to 20 in a metal. Where both functionals give a crystal no moments and a gap of over 0.15 eV, and r²SCAN shows that the coarser mesh displaces its structure, that is corrected in the same way.", "caveats": ["Holding 4f in the core can leave false steps in formation energy against La and Lu, which keep it in the valence. We haven't measured them in r²SCAN0. A frozen 4f shell overstates the lanthanides' contraction. In our r²SCAN tests against measured cells, insulators' volumes were typically 2% too large with Pr or Nd and 1 to 2% too small with Dy to Tm, against 0.5% too large with Y, La or Lu.", "Tb's filled 4f level can really lie above the anions' bands, and narrow the gap greatly. Tb₂O₃'s measured optical gap is 3.8 eV (quoted by Gillen et al., arXiv:1208.0503), while in our test HSE06 gave 5.1 with that shell frozen.", "Our PAW files hold the 4f electrons of Tb in the core, as those of a trivalent ion, so its 4f moments and levels are left out unless a method treats that shell by name."]}, "notes": ["Tb is calculated as trivalent, with its 4f electrons held in the core, so their moment and levels are left out. Its PAW file is pslibrary's, regenerated by Quantum ESPRESSO 7.5's atomic code with an added f projector that was set by agreement with VASP."], "structure": {"cell": {"a": 5.7, "b": 7.885, "c": 5.416}, "sites": [["Tb", "4c", 0.0624, 0.25, 0.4803], ["Sc", "4a", 0, 0, 0], ["O", "4c", 0.446, 0.25, 0.6265], ["O", "8d", 0.1948, 0.5662, 0.6923]], "relaxed_in": "r²SCAN0", "starting_structure": "a measured one from the Crystallography Open Database", "before_relaxation": {"space_group": "Pnma", "cell": {"a": 5.729, "b": 7.917, "c": 5.465}, "sites": [["Tb", "4c", 0.0595, 0.25, 0.4836], ["Sc", "4a", 0, 0, 0], ["O", "4c", 0.4449, 0.25, 0.6202], ["O", "8d", 0.2007, 0.5564, 0.6918]]}}, "values": {"volume_Å3_per_atom": 12.17, "density_g_per_cm3": 6.87, "formation_energy_eV_per_atom": -3.932, "band_gap_eV": 7.55, "least_direct_gap_eV": 7.55, "magnetic_order_without_4f_moments": "none"}, "measured": ["Measured at an unlisted temperature: a = 5.729 Å, b = 7.917 Å and c = 5.465 Å (Liferovich and Mitchell, Journal of Solid State Chemistry 177, 2188, 2004; COD 1534045). The relaxed volume is 1.8% smaller. In the measured cell, the relaxed fractional coordinates put every atom within 0.09 Å of its measured place."], "notes_on_the_results": {"notes": ["Relaxed TbScO₃: space group Pnma, 20 atoms in the primitive cell, 12.17 Å³ per atom, 6.87 g/cm³", "Neighbours: Tb has 8 O (6 at 2.23 to 2.54 and 2 at 2.85 Å) [1 more O at 3.35 Å]. Sc has 6 O (2 at 2.07, 2 at 2.09 and 2 at 2.11 Å) [ScO₆ octahedron, angles 87 to 93°]. O1 has 2 Sc at 2.11 Å and 2 Tb at 2.23 and 2.33 Å. O2 has 2 Sc at 2.07 and 2.09 Å and 3 Tb (1 at 2.26, 1 at 2.54 and 1 at 2.85 Å). The shortest Tb–Sc distance is 3.18 Å, Tb–Tb 3.79 Å and Sc–Sc 3.93 Å.", "Formation energy: −3.932 eV per atom, from hcp Tb (space group P6_3/mmc, with weak ferromagnetic 5d moments in r²SCAN0), hcp Sc (space group P6_3/mmc, ferromagnetic in the lowest state that our search found in r²SCAN0, unlike the real metal) and O₂ molecules.", "Holding 4f in the core can leave false steps in formation energy against La and Lu, which keep it in the valence. We haven't measured them in r²SCAN0. A frozen 4f shell overstates the lanthanides' contraction. In our r²SCAN tests against measured cells, insulators' volumes were typically 2% too large with Pr or Nd and 1 to 2% too small with Dy to Tm, against 0.5% too large with Y, La or Lu. Tb's filled 4f level can really lie above the anions' bands, and narrow the gap greatly. Tb₂O₃'s measured optical gap is 3.8 eV (quoted by Gillen et al., arXiv:1208.0503), while in our test HSE06 gave 5.1 with that shell frozen.", "Magnetism: no moments. Tb's 4f moment is left out, since its 4f electrons are held in the core.", "r²SCAN had relaxed the crystal to 12.31 Å³ per atom.", "Band gap (r²SCAN0): 7.55 eV, direct, at Γ. On this structure r²SCAN's gap is 5.12 eV, and direct."]}, "run_times": {"this_calculation": ["Our DFT code, r²SCAN single point, 4 runs (20 atoms): from 5 s (18 k-points) to 19 s (36 k-points, spin-polarised) on 4 vCPUs (AMD EPYC), summing to 54 s.", "Our DFT code, r²SCAN relaxation (20 atoms, 36 k-points, 6 steps): 21 s on 4 vCPUs (AMD EPYC).", "Our DFT code, r²SCAN0 relaxation (20 atoms, 18 k-points, 4 steps): 2.3 min on 16 vCPUs (AMD EPYC).", "Our DFT code, r²SCAN single point with band energies (20 atoms, 36 k-points, bands at 70 k-points): 8 s on 16 vCPUs (AMD EPYC).", "Our DFT code, r²SCAN single point with band energies (20 atoms, 36 k-points, bands at 4 k-points): 6 s on 4 vCPUs (AMD EPYC).", "Our DFT code, r²SCAN0 single point with band energies (20 atoms, 24 k-points, bands at 1 k-point): 56 s on 16 vCPUs (Intel Xeon).", "Together these used 60 vCPU-minutes."]}}